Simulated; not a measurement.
{"material": "amorphous Ti₅₄Nb₂₆Bi₂₀ oxide", "nominal_atomic_percent": {"Bi": 6.6, "Nb": 8.58, "O": 67.0, "Ti": 17.82}, "how_its_cells_were_made": "The learned potential PET-MAD-S 1.6 cooled 6 melts of about 101 atoms (starting temperature 3400 to 3700 K) at 76 to 81 K/ps, with its pressure corrected to DFT's, to 45% of their starting temperature, and then to 300 K in a few ps. VASP, in r²SCAN+rVV10 without spin, then relaxed each glass's atoms and volume at 0 K. Springs kept the hot anions from pairing. So fast a quench leaves more disorder than a real glass has, and the composition may really crystallise or unmix.", "cell": "Number 4 of 6. One cell's values scatter about the glass's.", "atoms_in_the_cell": {"Bi": 7, "Nb": 9, "O": 69, "Ti": 18}, "structure": {"method": "A learned potential's quench, last relaxed in r²SCAN+rVV10 by our DFT code.", "cubic_cell_side_angstrom": 11.09, "positions_angstrom": {"Bi": [[4.72, 8.87, 7.37], [0.78, 3.64, 1.38], [4.7, 4.69, 1.94], [7.38, 6.4, 0.39], [2.13, 7.67, 1.83], [10.54, 2.97, 8.55], [8.73, 10.54, 2.49]], "Nb": [[0.16, 1.07, 4.92], [3.84, 6.09, 9.56], [7.41, 7.49, 4.53], [6.7, 4.23, 5.28], [9.96, 6.65, 3.23], [0.31, 6.15, 10.35], [3.22, 10.5, 3.79], [9.5, 8.4, 9.75], [7.33, 2.48, 1.18]], "O": [[9.73, 0.31, 4.15], [8.03, 2.79, 10.43], [7.04, 4.47, 1.13], [1.7, 2.53, 8.59], [2.74, 9.56, 10.76], [8.49, 2.92, 2.59], [3.83, 0.68, 8.16], [2.15, 6.96, 9.87], [3.56, 7.68, 5.86], [1.86, 1.9, 0.13], [8.9, 5.96, 7.08], [9.49, 6.71, 10.89], [6.01, 2.9, 4.18], [10.28, 1.4, 6.71], [1.5, 0.4, 3.84], [0.15, 7.77, 2.65], [3.95, 2.95, 6.72], [9.78, 0.77, 9.1], [5.8, 7.34, 3.33], [8.41, 3.28, 5.3], [8.97, 10.34, 7.04], [1.72, 1.95, 6.08], [2.09, 8.93, 4.07], [7.37, 9.29, 3.84], [7.17, 0.39, 8.57], [10.36, 5.36, 4.8], [1.19, 10.91, 9.05], [11.07, 4.27, 10.45], [2.57, 8.8, 7.92], [10.99, 2.74, 4.03], [5.12, 6.95, 8.41], [10.74, 9.02, 8.46], [3.91, 9.22, 2.21], [6.58, 0.83, 10.96], [6.71, 7.47, 6.27], [1.37, 5.69, 0.94], [9.26, 7.65, 4.8], [5.08, 5.25, 4.87], [7.0, 0.74, 2.71], [4.52, 7.49, 11.03], [7.67, 5.49, 4.24], [8.9, 1.05, 0.9], [5.2, 9.82, 9.53], [6.55, 4.61, 7.16], [0.72, 7.4, 6.15], [3.44, 0.54, 2.21], [0.58, 10.33, 6.16], [10.11, 4.95, 2.38], [0.26, 8.24, 10.72], [6.27, 9.29, 1.08], [0.35, 4.32, 7.04], [8.78, 9.81, 10.67], [7.27, 5.35, 9.46], [10.93, 6.35, 8.6], [4.07, 1.26, 4.61], [4.03, 0.96, 10.61], [5.59, 2.6, 9.05], [6.84, 0.83, 5.81], [5.35, 2.61, 1.43], [2.94, 3.47, 1.95], [3.17, 10.38, 5.83], [4.35, 4.87, 10.86], [5.16, 10.29, 4.11], [8.38, 7.19, 2.38], [7.98, 7.81, 8.87], [2.38, 4.96, 5.58], [3.07, 6.27, 3.11], [3.02, 4.95, 8.33], [8.25, 2.69, 7.8]], "Ti": [[5.71, 9.05, 2.77], [10.64, 10.74, 7.66], [4.64, 9.24, 0.07], [9.5, 3.77, 3.92], [2.36, 3.81, 6.98], [3.53, 6.14, 4.88], [7.32, 6.37, 7.8], [5.45, 0.76, 9.37], [3.37, 1.26, 6.33], [8.18, 0.9, 7.07], [8.34, 0.56, 10.28], [10.72, 5.95, 6.57], [1.61, 9.04, 9.52], [1.83, 8.82, 5.96], [7.07, 3.54, 8.89], [5.96, 1.04, 4.26], [2.37, 1.14, 9.53], [3.54, 1.86, 1.1]]}}, "density": {"method": "The volume that VASP's r²SCAN+rVV10 gave after the learned potential's quench.", "known_error": "It was 4% from the measured density (root mean square) in 45 oxide glasses and dense films.", "g_per_cm3": 5.19}, "thermal_conductivity": {"method": "Calculated by the harmonic theory of Allen and Feldman, in r²SCAN+rVV10 without spin, by our plane-wave PAW DFT code. That relaxed the cell's atoms again at its volume, to 0.003 eV/Å, and found its force constants by perturbation theory, at 500 eV and Γ. They were interpolated to 4×4×4 wavevectors, with the long-ranged forces of the Born charges. A mode's diffusivity sums its couplings to the others by the heat flux, and we gave that sum's delta function a Gaussian's standard deviation of 1.1 meV, which is four spacings of the lower half of the modes. The modes have Bose–Einstein statistics, and the structure is frozen at every temperature. Anharmonicity, the long free paths of sound waves, any electrons' heat and a film's interfaces are left out.", "known_error": "It usually reads low, and it failed its check on films. For about 55 bulk oxide glasses at room temperature, it gave a median 0.8 of the measured value, and 0.65 to 1.1 for eight in ten. About a quarter of those were measured as diffusivities, which we multiplied by our own heat capacities. For 19 oxide and nitride films the median was 0.8 too, but that range was 0.5 to 1.6, and it predicted the changes between one laboratory's films no better than assuming none. In–Zn and In–Ga–Zn oxides read 0.45 to 0.75, and no oxide of Hf or Zr could be checked. Other temperatures are nearly unchecked, and the cold values can be much lower still, as Si₃N₄'s was at 100 K.", "at_300_k_w_per_m_k": 0.832, "along_x_y_and_z_at_300_k_w_per_m_k": [0.851, 0.833, 0.812], "by_temperature_w_per_m_k": {"100 K": 0.379, "150 K": 0.548, "200 K": 0.674, "250 K": 0.765, "300 K": 0.832, "400 K": 0.916, "500 K": 0.965, "600 K": 0.994}}, "dielectric_response": {"method": "Perturbation theory in r²SCAN+rVV10 by our DFT code, on a shifted 2×2×2 mesh, with the ions' part from the harmonic modes at Γ. One soft mode can dominate that part in a cell.", "known_error": "These weren't themselves checked against measurements. In 356 oxide cells both constants were a median 2% above those of a method in VASP, whose static constant erred by about 25% against measured oxides. That one was 1.6 to 1.8 times too high for five of nine films with much La or Zr, and only 0.4 to 0.6 of the four highest measured constants, those of Nb₂O₅, SrTa₂O₆, LaLuO₃ and a bismuth borate.", "electronic_dielectric_constant": 5.22, "static_dielectric_constant": 29.8, "mean_born_charges_e": {"Bi": 4.63, "Nb": 6.23, "O": -2.66, "Ti": 5.26}}, "run_times": ["r²SCAN+rVV10 relaxation, perturbation theory with a field and Allen–Feldman sums in our DFT code (103 atoms): 642 s on 16 vCPUs (AMD EPYC)."]}